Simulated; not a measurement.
{"formula": "MnTi2SbO8", "space_group": "Cmmm", "property": "relaxed structure and formation energy", "method": {"name": "r²SCAN+U (U = 1.7 eV on Mn and 1.4 eV on Ti)", "program": "dft", "known_error": "On oxides and halides with a U in our tests, it missed measured formation enthalpies by 0.03 eV per atom and volumes by 1% on average. Its competing phases and elements may have used any of our builds. Put on one zero, their energies agreed within 0.13 meV per atom in nine of ten, but about one magnetic run in fifty ended in another state."}, "notes": ["A learned potential took the relaxation's first steps, and DFT finished it. No distortion of lower symmetry was looked for, except any that an order of spins or orbitals brings, so the crystal may be unstable against one.", "The values with spin–orbit coupling rest on a further run, with no atom moved and the spins started along c. All the others leave it out.", "The hull is built from a list of measured and predicted phases of these elements, in the same method. Most of those were relaxed by a learned potential and then loosely by DFT, which in a few left the potential's cell as it was.", "The energies of the metals with a U, and of O₂, F₂ and Cl₂, each have a shift that is fitted to measured formation enthalpies.", "A label such as O1 counts that element's sites, in the structure's order.", "The formation energy is relative to Mn's fitted energy, Ti's fitted energy, rhombohedral Sb and O₂'s fitted energy.", "Our list of phases has no other structure of this formula, so none was compared.", "Its gap is called direct or indirect in the zone of the magnetic cell, which is twice as large as the crystal's primitive cell and folds its bands.", "In our tests on oxides, the gap in r²SCAN with a U missed measured ones by 0.5 eV on average, and was about as often too wide as too narrow.", "r²SCAN+U can choose the wrong magnetic order, or give one to a crystal that really has none."], "caution": "Some of these results are doubtful; see the notes after them.", "structure": {"cell": {"a": 6.547, "b": 6.652, "c": 5.97}, "sites": [["Mn", "2a", 0, 0, 0], ["Ti", "4l", 0, 0.5, 0.2388], ["Sb", "2d", 0, 0, 0.5], ["O", "4i", 0, 0.3161, 0], ["O", "4j", 0, 0.3038, 0.5], ["O", "8o", 0.1946, 0, 0.2475]], "relaxed_in": "r²SCAN+U (U = 1.7 eV on Mn and 1.4 eV on Ti)", "before_relaxation": {"source": "a calculated one from the Alexandria database", "space_group": "Cmmm", "cell": {"a": 6.574, "b": 6.575, "c": 6.046}, "sites": [["Mn", "2a", 0, 0, 0], ["Ti", "4l", 0, 0.5, 0.2407], ["Sb", "2d", 0, 0, 0.5], ["O", "4i", 0, 0.3063, 0], ["O", "4j", 0, 0.3087, 0.5], ["O", "8o", 0.1962, 0, 0.2472]]}}, "values": {"formation_energy_eV_per_atom": -2.558, "energy_above_hull_meV_per_atom": 7, "band_gap_eV": 1.2, "gap_is_direct": false, "least_direct_gap_eV": 1.24, "density_g_per_cm3": 5.11, "volume_Å3_per_atom": 10.83, "magnetic_order": "antiferromagnetic", "kind_of_order_is_decided_in_this_method": true, "net_moment_μB_per_formula_unit": 0.0, "formation_energy_with_spin_orbit_eV_per_atom": -2.555, "band_gap_with_spin_orbit_eV": 1.19, "dimensions_of_bonding": 3, "is_polar": false, "nearest_neighbours_Å": {"Ti–O": 1.88, "Mn–O": 1.95, "Sb–O": 1.97}, "neighbours": {"Mn": "6 O (4 at 1.95 and 2 at 2.10 Å) [MnO₆ octahedron, angles 82 to 98°]", "Ti": "6 O (2 at 1.88, 2 at 2.00 and 2 at 2.03 Å) [TiO₆ octahedron, angles 80 to 99°]", "Sb": "6 O (4 at 1.97 and 2 at 2.02 Å) [SbO₆ octahedron, angles 80 to 100°]", "O1": "2 Ti at 1.88 Å (99° apart) and 1 Mn at 2.10 Å", "O2": "1 Sb at 2.02 Å and 2 Ti at 2.03 Å", "O3": "1 Mn at 1.95 Å, 1 Sb at 1.97 Å and 1 Ti at 2.00 Å"}, "shortest_distances_of_other_pairs_Å": {"Ti–Ti": 2.85, "Mn–Sb": 2.99, "Mn–Ti": 3.57, "Ti–Sb": 3.63}, "lowest_mixture_of_other_formulas": [{"formula": "TiO2", "space_group": "I4_1/amd", "share_of_atoms": 0.5, "formation_energy_eV_per_atom": -3.301, "structure_is_from": "the Materials Project"}, {"formula": "MnSbO4", "space_group": "Cmmm", "share_of_atoms": 0.5, "formation_energy_eV_per_atom": -1.83, "structure_is_by_analogy": true}], "energy_above_that_mixture_meV_per_atom": 7}, "notes_on_the_results": {"notes": ["Through its 6 O, Mn shares edges with 2 Sb, and corners with 8 Ti. Through its 6 O, Ti shares edges with 2 Ti, and corners with 4 Mn and 4 Sb. Through its 6 O, Sb shares edges with 2 Mn, and corners with 8 Ti.", "The TiO₂ in the mixture lies 8 meV per atom below its usual form, which is in space group P4_2/mnm (COD 9001681).", "Occupations of the d shells' natural orbitals, out of 1 for each spin, with U = 1.7 eV on Mn and 1.4 eV on Ti: Mn, majority 0.99 × 3, 0.96, 0.44 and minority 0.24, 0.16, 0.07 × 2, 0.05; Ti, 0.31, 0.27, 0.17, 0.16, 0.15 in both spins.", "The electrons with a U may settle in several states, and this is the lowest that a search found in this cell."]}, "run_times": {"relaxation_and_ground_state": ["The learned potential PET-OMat, first guess at the structure, which DFT may not use (12 atoms): 12 s on 4 vCPUs (AMD EPYC).", "r²SCAN+U single point, 8 runs (spin-polarised): from 12 s (12 atoms, 72 k-points) to 29 s (12 atoms, 288 k-points) on 4 vCPUs (AMD EPYC), summing to 2.2 min.", "r²SCAN+U single point, 6 runs (24 atoms, spin-polarised): from 9 s (72 k-points, light settings) to 22 s (144 k-points) on 16 vCPUs (AMD EPYC), summing to 75 s.", "r²SCAN+U search for the lowest filling of the orbitals, 2 runs (spin-polarised, light settings): 8 s (12 atoms, 3×3×3 k-mesh) and 18 s (24 atoms, 12 k-points) on 4 vCPUs (AMD EPYC).", "r²SCAN+U relaxation (12 atoms, 144 k-points, spin-polarised, 6 steps): 14 s on 16 vCPUs (AMD EPYC).", "r²SCAN+U single point with band energies, 3 runs (24 atoms, spin-polarised): from 12 s (30 k-points, bands at 13 k-points) to 32 s (144 k-points, bands at 96 k-points) on 16 vCPUs (AMD EPYC), summing to 72 s.", "r²SCAN+U+SOC single point with band energies (24 atoms, 30 k-points, bands at 13 k-points): 29 s on 16 vCPUs (AMD EPYC).", "Together these used 62 vCPU-minutes."]}}